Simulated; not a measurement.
{"formula": "Sc5Ru4Pd", "space_group": "P4/mmm", "property": "optical response and colour of a metal", "method": {"name": "r²SCAN", "program": "dft", "known_error": "In our tests on 21 metals, its reflectance near 633 nm missed the measured one by 4 percentage points in the median, but by 19 to 28 in copper, TiN and AuAl₂, and in an earlier test by 38 in VN."}, "notes": ["The spectrum is that of independent particles, without local fields or spin–orbit coupling. The free electrons' damping isn't calculated, but taken as 0.1 eV. The transitions between bands are smeared by 0.1 eV, and their lifetimes, which would smooth peaks and dips, are left out.", "A reflectance is a flat surface's at normal incidence, and the colour is that of its mirror reflection in daylight. They and ε are means over polarisations. The film is free-standing and has that mean ε, and the sunlight is AM1.5G. The sphere is far smaller than the wavelength, and a value for a range is a mean over photon energy. The dip is the lowest clear local minimum from 390 to 750 nm, and its place is only rough.", "The lowest plasmon is taken as the first energy at which ε₁ rises through zero with an ε₂ under 2, or under 5 if that zero is sharp. The strongest peak of energy loss can lie far higher. Over 8 eV ε₁ often grazes zero, so the plasmon can be many eV wide, and another zero could have counted. Its energy hasn't been tested against measurement."], "structure": {"cell": {"a": 3.219, "c": 15.976}, "sites": [["Sc", "1a", 0, 0, 0], ["Sc", "2g", 0, 0, 0.1976], ["Sc", "2g", 0, 0, 0.3928], ["Ru", "2h", 0.5, 0.5, 0.0999], ["Ru", "2h", 0.5, 0.5, 0.3009], ["Pd", "1d", 0.5, 0.5, 0.5]], "relaxed_in": "r²SCAN", "starting_structure": "a calculated one from the Alexandria database"}, "values": {"unscreened_plasma_energy_of_free_electrons_eV": 5.54, "least_unscreened_plasma_energy_over_polarisations_eV": 5.3, "polarisation_of_plasmon_and_onset": "none, as they are those of the mean ε", "lowest_plasmon_eV": 11.01, "interband_onset_eV": null, "reflectance_percent": {"450 nm": 38, "550 nm": 42, "633 nm": 43, "650 nm": 44}, "permittivity_at_633_nm": {"ε1": 2.1, "ε2": 11}, "dip_in_reflectance": {"wavelength_nm": 450, "reflectance_percent": 38}, "interband_ε2": {"0.5 eV": 56, "0.75 eV": 23, "1 eV": 15, "1.25 eV": 11, "1.5 eV": 11, "2 eV": 11, "3 eV": 13, "5 eV": 12}, "colour_CIELAB": {"L*": 71, "a*": -1, "b*": 3, "C*": 4}, "sunlight_absorbed_by_an_opaque_piece_percent": 42, "daylight_through_a_10_nm_film_percent": 34, "width_of_hyperbolic_range_eV": 0.0, "absorption_of_a_small_sphere_in_water_um2_per_um3": {"400 to 700 nm": 16, "700 to 1350 nm": 8.3}, "mean_interband_ε2_from_800_to_2500_nm": 19}, "ground_state": {"method": "r²SCAN", "program": "dft", "energy_above_hull_meV_per_atom": 4, "magnetic_order": "none"}, "notes_on_the_results": {"notes": ["The free electrons' plasma energy is 5.54 eV (5.7 across c and 5.3 along c). The mean ε₁ first rises through zero at 1.85 eV, but with an ε₂ of 11 that is too damped to count as a plasmon. The lowest zero that is sharp, or has little loss, is the plasmon at 11.01 eV.", "Up to 8 eV, the mean ε₂ of the transitions between bands has a local peak of 19 at 4.2 eV. It is already over 1 at 0.3 eV, the lowest energy that is looked at, so no onset is given. A clear window, in which it stays under 1 just above the plasmon, is looked for only where the plasmon lies under 5 eV.", "At 633 nm, by axis, ε is 4.7 + 12i across c and −3.1 + 8.7i along c. Depending on the polarisation, it reflects 40% across c and 49% along c, a contrast of 9 points.", "Between 0.5 and 5 eV, a small sphere of it in water absorbs with its most prominent peak at 2.60 eV, where its cross-section for each volume is 17 μm² per μm³ and ε is 3.1 + 13i for the polarisation that absorbs most. By 5 eV that cross-section has risen further, to 42. The sphere's plasmon needs ε₁ near −3.5 and a small ε₂.", "From 1.74 eV to 2.09 eV, ε₁ is negative for one polarisation and positive for another. But to count as hyperbolic it has to be larger in size than ε₂ in both, and no such range is 0.05 eV wide. Within that stretch it comes nearest at 1.94 eV, where ε is 4.4 + 12i across c and −3.5 + 9.0i along c."]}, "run_times": {"this_property": ["r²SCAN single point with independent-particle optics (10 atoms, 392 k-points, 170 bands, k·p interpolation between the k-points): 2.3 min on 4 vCPUs (AMD EPYC)."]}}